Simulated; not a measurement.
{"material": "amorphous Be₀.₆La₀.₄O₁.₂ on 4H-SiC", "family": "amorphous insulators on GaN and silicon carbide", "design": {"channel": "4H-SiC", "host": "Be", "guest": "La", "share": 0.4, "nitrogen": 0}, "what": "one periodic stack of amorphous Be₀.₆La₀.₄O₁.₂ and 4H-SiC(0001), with two interfaces", "formula": "Be30La20C120H24O72Si120", "method": "Quenched from the melt with the learned potential PET-MAD, and partly relaxed in r²SCAN with the channel's inner planes held. The barriers use this stack's line-up, HSE06 edges for the channel, and dielectric-dependent PBE0 edges for the vibrating glass. The channel is two mirrored halves, whose backs are capped with hydrogen and face each other across a gap.", "check_against_measurements": {"summary": "Barriers for holes were compared with 18 photoemission values from three groups, mostly of simple oxides on GaN. A change of insulator within one group's values was 0.63 eV off, against 1.03 eV for predicting no change, but among the metal oxides alone it was hardly better than predicting no change. Barriers for electrons failed the same check (1.6 eV off, no better than no change), and oxynitrides, the interface's own dipole and the other properties are unchecked.", "properties": {"barrier for holes": {"bar": "missed, with an error in a change of 0.63 eV, where 0.5 was allowed and predicting no change gives 1.03", "least_change_taken_as_resolved": "0.65 eV"}}, "failed": {"barrier for electrons": "an error in a change of 1.63 eV, against a bar of 0.50 and 1.60 for predicting no change"}}, "known_limit": "Against 12 measured cases on GaN and SiC, ten of this method's conduction edges were within about 0.8 eV, as often high as low. MgO's was about 3 eV too low, and that of an oxide of Al and Ti 1.5 eV too high. So a change in the barrier for electrons between insulators was no better than predicting none.", "caveats": ["By our own rule, a cell is partly crystallised if its cations' strongest Bragg peak is over half a perfect crystal's. Glassy ones have 0.15 to 0.4 of it, and some lie between.", "The hybrid's gaps of these glasses can miss those of real films by about 2 eV either way. Silica's is 9.9 eV against a measured 8.9 (Afanas'ev and Stesmans, 2000), and MgO's barriers on GaN are 2.3 eV for holes and 0.1 for electrons, against a measured 1.2 and 2.8 (Supardan and colleagues, 2019)."], "quench_ps": 13.8, "partly_crystallised": false, "strongest_bragg_peak_of_the_cations": 0.151, "barriers_ev": {"electrons": 0.846, "holes": 2.163}, "r2scan_gap_at_one_k_point_ev": 2.778, "largest_force_left_ev_angstrom": 0.071, "structure_from_learned_potential": {"lattice_angstrom": [[9.228, 5.328, 0.0], [-9.228, 5.328, 0.0], [0.0, 0.0, 44.625]], "sites_fractional": [["Si", 0.9997, 0.5033, 0.6124], ["Si", 0.1657, 0.8296, 0.6141], ["Si", 0.002, 0.0051, 0.6137], ["Si", 0.1649, 0.3347, 0.6128], ["Si", 0.3296, 0.6672, 0.6139], ["Si", 0.3343, 0.1716, 0.613], ["Si", 0.499, 0.5011, 0.6118], ["Si", 0.6643, 0.8324, 0.6151], ["Si", 0.4985, 0.0042, 0.6168], ["Si", 0.6641, 0.3373, 0.6156], ["Si", 0.8278, 0.6701, 0.6137], ["Si", 0.8353, 0.1678, 0.6145], ["C", 0.1664, 0.6676, 0.5984], ["C", 0.3312, 0.0007, 0.601], ["C", 0.1673, 0.1694, 0.5991], ["C", 0.3323, 0.5017, 0.5999], ["C", 0.4986, 0.8363, 0.6018], ["C", 0.5006, 0.3355, 0.599], ["C", 0.6638, 0.6685, 0.5988], ["C", 0.8316, 0.9994, 0.6004], ["C", 0.6671, 0.17, 0.602], ["C", 0.8306, 0.5026, 0.6007], ["C", 0.9995, 0.8347, 0.6012], ["C", 0.9985, 0.3349, 0.5995], ["Si", 0.167, 0.6671, 0.557], ["Si", 0.3331, 0.9998, 0.5582], ["Si", 0.1667, 0.167, 0.5572], ["Si", 0.333, 0.5004, 0.5574], ["Si", 0.4999, 0.8343, 0.5585], ["Si", 0.5005, 0.3336, 0.5572], ["Si", 0.6663, 0.6672, 0.5571], ["Si", 0.8326, 0.9996, 0.5579], ["Si", 0.6666, 0.1672, 0.5586], ["Si", 0.8323, 0.5001, 0.5579], ["Si", 1.0, 0.8335, 0.558], ["Si", 0.9994, 0.3333, 0.5574], ["C", 0.1667, 0.5, 0.5437], ["C", 0.3333, 0.8333, 0.5437], ["C", 0.1667, 1.0, 0.5437], ["C", 0.3333, 0.3333, 0.5437], ["C", 0.5, 0.6667, 0.5437], ["C", 0.5, 0.1667, 0.5437], ["C", 0.6667, 0.5, 0.5437], ["C", 0.8333, 0.8333, 0.5437], ["C", 0.6667, 1.0, 0.5437], ["C", 0.8333, 0.3333, 0.5437], ["C", 0.0, 0.6667, 0.5437], ["C", 0.0, 0.1667, 0.5437], ["Si", 0.1667, 0.5, 0.5013], ["Si", 0.3333, 0.8333, 0.5013], ["Si", 0.1667, 1.0, 0.5013], ["Si", 0.3333, 0.3333, 0.5013], ["Si", 0.5, 0.6667, 0.5013], ["Si", 0.5, 0.1667, 0.5013], ["Si", 0.6667, 0.5, 0.5013], ["Si", 0.8333, 0.8333, 0.5013], ["Si", 0.6667, 1.0, 0.5013], ["Si", 0.8333, 0.3333, 0.5013], ["Si", 0.0, 0.6667, 0.5013], ["Si", 0.0, 0.1667, 0.5013], ["C", 0.1667, 0.6667, 0.4871], ["C", 0.3333, 0.0, 0.4871], ["C", 0.1667, 0.1667, 0.4871], ["C", 0.3333, 0.5, 0.4871], ["C", 0.5, 0.8333, 0.4871], ["C", 0.5, 0.3333, 0.4871], ["C", 0.6667, 0.6667, 0.4871], ["C", 0.8333, 0.0, 0.4871], ["C", 0.6667, 0.1667, 0.4871], ["C", 0.8333, 0.5, 0.4871], ["C", 0.0, 0.8333, 0.4871], ["C", 0.0, 0.3333, 0.4871], ["Si", 0.1667, 0.6667, 0.4448], ["Si", 0.3333, 0.0, 0.4448], ["Si", 0.1667, 0.1667, 0.4448], ["Si", 0.3333, 0.5, 0.4448], ["Si", 0.5, 0.8333, 0.4448], ["Si", 0.5, 0.3333, 0.4448], ["Si", 0.6667, 0.6667, 0.4448], ["Si", 0.8333, 0.0, 0.4448], ["Si", 0.6667, 0.1667, 0.4448], ["Si", 0.8333, 0.5, 0.4448], ["Si", 0.0, 0.8333, 0.4448], ["Si", 0.0, 0.3333, 0.4448], ["C", 1.0, 0.5, 0.4308], ["C", 0.1667, 0.8333, 0.4308], ["C", 0.0, 0.0, 0.4308], ["C", 0.1667, 0.3333, 0.4308], ["C", 0.3333, 0.6667, 0.4308], ["C", 0.3333, 0.1667, 0.4308], ["C", 0.5, 0.5, 0.4308], ["C", 0.6667, 0.8333, 0.4308], ["C", 0.5, 1.0, 0.4308], ["C", 0.6667, 0.3333, 0.4308], ["C", 0.8333, 0.6667, 0.4308], ["C", 0.8333, 0.1667, 0.4308], ["Si", 1.0, 0.5, 0.3884], ["Si", 0.1667, 0.8333, 0.3884], ["Si", 0.0, 0.0, 0.3884], ["Si", 0.1667, 0.3333, 0.3884], ["Si", 0.3333, 0.6667, 0.3884], ["Si", 0.3333, 0.1667, 0.3884], ["Si", 0.5, 0.5, 0.3884], ["Si", 0.6667, 0.8333, 0.3884], ["Si", 0.5, 1.0, 0.3884], ["Si", 0.6667, 0.3333, 0.3884], ["Si", 0.8333, 0.6667, 0.3884], ["Si", 0.8333, 0.1667, 0.3884], ["C", 0.1667, 0.6667, 0.3743], ["C", 0.3333, 0.0, 0.3743], ["C", 0.1667, 0.1667, 0.3743], ["C", 0.3333, 0.5, 0.3743], ["C", 0.5, 0.8333, 0.3743], ["C", 0.5, 0.3333, 0.3743], ["C", 0.6667, 0.6667, 0.3743], ["C", 0.8333, 0.0, 0.3743], ["C", 0.6667, 0.1667, 0.3743], ["C", 0.8333, 0.5, 0.3743], ["C", 0.0, 0.8333, 0.3743], ["C", 0.0, 0.3333, 0.3743], ["H", 0.1667, 0.6667, 0.3503], ["H", 0.3333, 0.0, 0.3503], ["H", 0.1667, 0.1667, 0.3503], ["H", 0.3333, 0.5, 0.3503], ["H", 0.5, 0.8333, 0.3503], ["H", 0.5, 0.3333, 0.3503], ["H", 0.6667, 0.6667, 0.3503], ["H", 0.8333, 0.0, 0.3503], ["H", 0.6667, 0.1667, 0.3503], ["H", 0.8333, 0.5, 0.3503], ["H", 0.0, 0.8333, 0.3503], ["H", 0.0, 0.3333, 0.3503], ["Si", 0.9983, 0.4993, 0.998], ["Si", 0.1607, 0.8345, 0.9989], ["Si", 0.0059, 0.0061, 0.9996], ["Si", 0.1691, 0.3339, 0.0009], ["Si", 0.3329, 0.6623, 0.0014], ["Si", 0.3352, 0.1683, 0.0004], ["Si", 0.4988, 0.5001, 0.0023], ["Si", 0.6652, 0.8335, 0.9982], ["Si", 0.4989, 0.9968, 0.0006], ["Si", 0.6684, 0.3377, 0.0004], ["Si", 0.8354, 0.673, 0.0002], ["Si", 0.8334, 0.1716, 0.9984], ["C", 0.1655, 0.6678, 0.0124], ["C", 0.3319, 0.9989, 0.0132], ["C", 0.1691, 0.1689, 0.0148], ["C", 0.3322, 0.4983, 0.0159], ["C", 0.4997, 0.8314, 0.0143], ["C", 0.5014, 0.3339, 0.0144], ["C", 0.6668, 0.6689, 0.0139], ["C", 0.8341, 0.0026, 0.0117], ["C", 0.6658, 0.1677, 0.0136], ["C", 0.8353, 0.5042, 0.0137], ["C", 0.0002, 0.8379, 0.0146], ["C", 0.0012, 0.3348, 0.0134], ["Si", 0.1659, 0.6668, 0.0558], ["Si", 0.3327, 0.9995, 0.0561], ["Si", 0.1668, 0.1669, 0.0567], ["Si", 0.3328, 0.4995, 0.0574], ["Si", 0.5003, 0.8329, 0.0565], ["Si", 0.5003, 0.3332, 0.0567], ["Si", 0.667, 0.6676, 0.0564], ["Si", 0.8334, 0.0005, 0.0555], ["Si", 0.6668, 0.1669, 0.0562], ["Si", 0.834, 0.5009, 0.0562], ["Si", 0.0002, 0.8342, 0.0566], ["Si", 0.0001, 0.3336, 0.056], ["C", 0.1667, 0.5, 0.0704], ["C", 0.3333, 0.8333, 0.0704], ["C", 0.1667, 1.0, 0.0704], ["C", 0.3333, 0.3333, 0.0704], ["C", 0.5, 0.6667, 0.0704], ["C", 0.5, 0.1667, 0.0704], ["C", 0.6667, 0.5, 0.0704], ["C", 0.8333, 0.8333, 0.0704], ["C", 0.6667, 1.0, 0.0704], ["C", 0.8333, 0.3333, 0.0704], ["C", 0.0, 0.6667, 0.0704], ["C", 0.0, 0.1667, 0.0704], ["Si", 0.1667, 0.5, 0.1128], ["Si", 0.3333, 0.8333, 0.1128], ["Si", 0.1667, 1.0, 0.1128], ["Si", 0.3333, 0.3333, 0.1128], ["Si", 0.5, 0.6667, 0.1128], ["Si", 0.5, 0.1667, 0.1128], ["Si", 0.6667, 0.5, 0.1128], ["Si", 0.8333, 0.8333, 0.1128], ["Si", 0.6667, 1.0, 0.1128], ["Si", 0.8333, 0.3333, 0.1128], ["Si", 0.0, 0.6667, 0.1128], ["Si", 0.0, 0.1667, 0.1128], ["C", 0.1667, 0.6667, 0.127], ["C", 0.3333, 0.0, 0.127], ["C", 0.1667, 0.1667, 0.127], ["C", 0.3333, 0.5, 0.127], ["C", 0.5, 0.8333, 0.127], ["C", 0.5, 0.3333, 0.127], ["C", 0.6667, 0.6667, 0.127], ["C", 0.8333, 0.0, 0.127], ["C", 0.6667, 0.1667, 0.127], ["C", 0.8333, 0.5, 0.127], ["C", 0.0, 0.8333, 0.127], ["C", 0.0, 0.3333, 0.127], ["Si", 0.1667, 0.6667, 0.1693], ["Si", 0.3333, 0.0, 0.1693], ["Si", 0.1667, 0.1667, 0.1693], ["Si", 0.3333, 0.5, 0.1693], ["Si", 0.5, 0.8333, 0.1693], ["Si", 0.5, 0.3333, 0.1693], ["Si", 0.6667, 0.6667, 0.1693], ["Si", 0.8333, 0.0, 0.1693], ["Si", 0.6667, 0.1667, 0.1693], ["Si", 0.8333, 0.5, 0.1693], ["Si", 0.0, 0.8333, 0.1693], ["Si", 0.0, 0.3333, 0.1693], ["C", 1.0, 0.5, 0.1833], ["C", 0.1667, 0.8333, 0.1833], ["C", 0.0, 0.0, 0.1833], ["C", 0.1667, 0.3333, 0.1833], ["C", 0.3333, 0.6667, 0.1833], ["C", 0.3333, 0.1667, 0.1833], ["C", 0.5, 0.5, 0.1833], ["C", 0.6667, 0.8333, 0.1833], ["C", 0.5, 1.0, 0.1833], ["C", 0.6667, 0.3333, 0.1833], ["C", 0.8333, 0.6667, 0.1833], ["C", 0.8333, 0.1667, 0.1833], ["Si", 1.0, 0.5, 0.2257], ["Si", 0.1667, 0.8333, 0.2257], ["Si", 0.0, 0.0, 0.2257], ["Si", 0.1667, 0.3333, 0.2257], ["Si", 0.3333, 0.6667, 0.2257], ["Si", 0.3333, 0.1667, 0.2257], ["Si", 0.5, 0.5, 0.2257], ["Si", 0.6667, 0.8333, 0.2257], ["Si", 0.5, 1.0, 0.2257], ["Si", 0.6667, 0.3333, 0.2257], ["Si", 0.8333, 0.6667, 0.2257], ["Si", 0.8333, 0.1667, 0.2257], ["C", 0.1667, 0.6667, 0.2398], ["C", 0.3333, 0.0, 0.2398], ["C", 0.1667, 0.1667, 0.2398], ["C", 0.3333, 0.5, 0.2398], ["C", 0.5, 0.8333, 0.2398], ["C", 0.5, 0.3333, 0.2398], ["C", 0.6667, 0.6667, 0.2398], ["C", 0.8333, 0.0, 0.2398], ["C", 0.6667, 0.1667, 0.2398], ["C", 0.8333, 0.5, 0.2398], ["C", 0.0, 0.8333, 0.2398], ["C", 0.0, 0.3333, 0.2398], ["H", 0.1667, 0.6667, 0.2638], ["H", 0.3333, 0.0, 0.2638], ["H", 0.1667, 0.1667, 0.2638], ["H", 0.3333, 0.5, 0.2638], ["H", 0.5, 0.8333, 0.2638], ["H", 0.5, 0.3333, 0.2638], ["H", 0.6667, 0.6667, 0.2638], ["H", 0.8333, 0.0, 0.2638], ["H", 0.6667, 0.1667, 0.2638], ["H", 0.8333, 0.5, 0.2638], ["H", 0.0, 0.8333, 0.2638], ["H", 0.0, 0.3333, 0.2638], ["Be", 0.8241, 0.3522, 0.9495], ["La", 0.8155, 0.4686, 0.8063], ["O", 0.0436, 0.8227, 0.7065], ["O", 0.6287, 0.6443, 0.6995], ["Be", 0.1965, 0.1695, 0.9493], ["Be", 0.1619, 0.6538, 0.6637], ["O", 0.9181, 0.9489, 0.8172], ["O", 0.0696, 0.2679, 0.8233], ["O", 0.3756, 0.5119, 0.9172], ["Be", 0.7731, 0.764, 0.7763], ["O", 0.6093, 0.7191, 0.7855], ["Be", 0.987, 0.8456, 0.9488], ["O", 0.5736, 0.336, 0.7887], ["O", 0.132, 0.5035, 0.901], ["O", 0.0972, 0.525, 0.8061], ["O", 0.3114, 0.7906, 0.761], ["O", 0.3441, 0.6713, 0.8682], ["O", 0.3297, 0.6353, 0.965], ["Be", 0.379, 0.2824, 0.7284], ["O", 0.9414, 0.8402, 0.9145], ["Be", 0.7899, 0.98, 0.7495], ["O", 0.721, 0.7377, 0.8794], ["O", 0.5131, 0.8836, 0.9143], ["La", 0.0944, 0.605, 0.8556], ["O", 0.8731, 0.3597, 0.7055], ["O", 0.4494, 0.4341, 0.7457], ["O", 0.669, 0.5283, 0.8421], ["O", 0.4545, 0.3412, 0.6972], ["O", 0.9236, 0.1507, 0.7526], ["Be", 0.763, 0.3113, 0.8808], ["O", 0.0148, 0.0303, 0.6501], ["O", 0.0164, 0.1673, 0.6976], ["O", 0.0116, 0.5229, 0.6486], ["O", 0.3071, 0.9717, 0.9047], ["O", 0.9432, 0.735, 0.8468], ["Be", 0.3424, 0.4969, 0.9518], ["O", 0.6795, 0.3473, 0.9633], ["O", 0.609, 0.1848, 0.8719], ["O", 0.9806, 0.4813, 0.9615], ["O", 0.8648, 0.3956, 0.855], ["La", 0.0059, 0.2677, 0.9206], ["O", 0.8511, 0.2627, 0.7997], ["La", 0.8789, 0.5607, 0.686], ["Be", 0.8401, 0.8791, 0.8961], ["O", 0.4287, 0.6966, 0.7222], ["O", 0.3044, 0.6529, 0.6506], ["Be", 0.0368, 0.4771, 0.7224], ["O", 0.2338, 0.1645, 0.8367], ["La", 0.2837, 0.0027, 0.6861], ["La", 0.0709, 0.7605, 0.755], ["O", 0.205, 0.2045, 0.9145], ["La", 0.5118, 0.6284, 0.8412], ["Be", 0.4926, 0.3389, 0.6628], ["Be", 0.3445, 0.3567, 0.9009], ["O", 0.689, 0.4588, 0.7337], ["O", 0.7074, 0.2206, 0.7482], ["Be", 0.0134, 0.3592, 0.8082], ["O", 0.131, 0.9076, 0.7991], ["O", 0.5064, 0.501, 0.6494], ["O", 0.1892, 0.3332, 0.9634], ["O", 0.6487, 0.3482, 0.6527], ["La", 0.891, 0.9062, 0.6944], ["O", 0.4833, 0.4978, 0.9659], ["O", 0.8443, 0.6998, 0.9638], ["Be", 0.0188, 0.2432, 0.7266], ["La", 0.4824, 0.281, 0.8424], ["O", 0.6851, 0.9955, 0.7748], ["La", 0.4615, 0.9309, 0.8657], ["La", 0.1079, 0.112, 0.7873], ["O", 0.2255, 0.8594, 0.8503], ["O", 0.1375, 0.4067, 0.7325], ["La", 0.2963, 0.4906, 0.6879], ["O", 0.0353, 0.0183, 0.9625], ["O", 0.4988, 0.3607, 0.9], ["Be", 0.7959, 0.3812, 0.7368], ["Be", 0.7876, 0.6667, 0.8577], ["O", 0.3439, 0.4342, 0.8106], ["La", 0.5104, 0.1703, 0.926], ["Be", 0.0147, 0.1831, 0.6628], ["Be", 0.7985, 0.172, 0.7697], ["O", 0.4978, 0.9806, 0.9639], ["O", 0.6598, 0.8072, 0.6516], ["Be", 0.5873, 0.7589, 0.7141], ["O", 0.7992, 0.3194, 0.9145], ["O", 0.3324, 0.1716, 0.9637], ["Be", 0.9574, 0.8186, 0.8156], ["O", 0.1346, 0.8302, 0.9621], ["O", 0.8562, 0.1647, 0.651], ["La", 0.477, 0.0772, 0.7674], ["O", 0.2948, 0.1305, 0.7406], ["O", 0.8634, 0.8814, 0.7524], ["O", 0.1664, 0.8069, 0.6509], ["O", 0.6525, 0.8336, 0.9613], ["Be", 0.2564, 0.9431, 0.8212], ["O", 0.8037, 0.6742, 0.6506], ["O", 0.2962, 0.3999, 0.8684], ["Be", 0.2862, 0.5262, 0.8891], ["Be", 0.2311, 0.3233, 0.8367], ["La", 0.6845, 0.1177, 0.6919], ["Be", 0.626, 0.8659, 0.7954], ["Be", 0.5753, 0.418, 0.761], ["O", 0.1347, 0.6097, 0.6987], ["Be", 0.3872, 0.8137, 0.7302], ["O", 0.8323, 0.195, 0.9619], ["O", 0.3532, 0.1944, 0.6494], ["La", 0.2559, 0.7467, 0.9298], ["La", 0.6464, 0.592, 0.9269], ["La", 0.8329, 0.0849, 0.8397], ["La", 0.1296, 0.9939, 0.88], ["Be", 0.6432, 0.6558, 0.6624], ["O", 0.4969, 0.0159, 0.6533], ["O", 0.951, 0.5138, 0.7489], ["O", 0.4189, 0.0521, 0.8172], ["O", 0.8625, 0.697, 0.7893], ["Be", 0.572, 0.9039, 0.9457], ["O", 0.4392, 0.9648, 0.7158], ["O", 0.5964, 0.8809, 0.8286], ["O", 0.8958, 0.0391, 0.8872], ["Be", 0.5709, 0.4866, 0.7166], ["O", 0.6987, 0.9241, 0.7165], ["O", 0.1535, 0.3254, 0.6494], ["La", 0.3179, 0.5619, 0.7712]]}, "structure_after_r2scan": {"lattice_angstrom": [[9.228, 5.328, 0.0], [-9.228, 5.328, 0.0], [0.0, 0.0, 44.625]], "sites_fractional": [["Si", 0.0001, 0.5003, 0.6123], ["Si", 0.166, 0.8267, 0.6142], ["Si", 0.0018, 0.0017, 0.6134], ["Si", 0.164, 0.331, 0.6128], ["Si", 0.3298, 0.6644, 0.614], ["Si", 0.3338, 0.1684, 0.6131], ["Si", 0.499, 0.4984, 0.612], ["Si", 0.6649, 0.8293, 0.6155], ["Si", 0.4997, 0.0017, 0.6169], ["Si", 0.6643, 0.3345, 0.6156], ["Si", 0.8292, 0.6675, 0.6137], ["Si", 0.8355, 0.1648, 0.6141], ["C", 0.1668, 0.6651, 0.5984], ["C", 0.3319, 0.9984, 0.6012], ["C", 0.1672, 0.1666, 0.599], ["C", 0.3321, 0.499, 0.6001], ["C", 0.4992, 0.8336, 0.602], ["C", 0.5004, 0.3331, 0.5991], ["C", 0.6644, 0.6658, 0.599], ["C", 0.8313, 0.9963, 0.6002], ["C", 0.6674, 0.1677, 0.602], ["C", 0.8311, 0.5001, 0.6007], ["C", 0.0001, 0.8322, 0.6011], ["C", 0.9985, 0.3325, 0.5993], ["Si", 0.1671, 0.6667, 0.5571], ["Si", 0.3331, 0.9993, 0.5583], ["Si", 0.1668, 0.1666, 0.5573], ["Si", 0.3329, 0.4998, 0.5575], ["Si", 0.5, 0.8337, 0.5586], ["Si", 0.5004, 0.3332, 0.5573], ["Si", 0.6664, 0.6668, 0.5573], ["Si", 0.8324, 0.9988, 0.5579], ["Si", 0.6667, 0.1669, 0.5586], ["Si", 0.8323, 0.4996, 0.5579], ["Si", 0.0001, 0.8331, 0.558], ["Si", 0.9995, 0.333, 0.5574], ["C", 0.1667, 0.5, 0.5437], ["C", 0.3333, 0.8333, 0.5437], ["C", 0.1667, 1.0, 0.5437], ["C", 0.3333, 0.3333, 0.5437], ["C", 0.5, 0.6667, 0.5437], ["C", 0.5, 0.1667, 0.5437], ["C", 0.6667, 0.5, 0.5437], ["C", 0.8333, 0.8333, 0.5437], ["C", 0.6667, 1.0, 0.5437], ["C", 0.8333, 0.3333, 0.5437], ["C", 0.0, 0.6667, 0.5437], ["C", 0.0, 0.1667, 0.5437], ["Si", 0.1667, 0.5, 0.5013], ["Si", 0.3333, 0.8333, 0.5013], ["Si", 0.1667, 1.0, 0.5013], ["Si", 0.3333, 0.3333, 0.5013], ["Si", 0.5, 0.6667, 0.5013], ["Si", 0.5, 0.1667, 0.5013], ["Si", 0.6667, 0.5, 0.5013], ["Si", 0.8333, 0.8333, 0.5013], ["Si", 0.6667, 1.0, 0.5013], ["Si", 0.8333, 0.3333, 0.5013], ["Si", 0.0, 0.6667, 0.5013], ["Si", 0.0, 0.1667, 0.5013], ["C", 0.1667, 0.6667, 0.4871], ["C", 0.3333, 0.0, 0.4871], ["C", 0.1667, 0.1667, 0.4871], ["C", 0.3333, 0.5, 0.4871], ["C", 0.5, 0.8333, 0.4871], ["C", 0.5, 0.3333, 0.4871], ["C", 0.6667, 0.6667, 0.4871], ["C", 0.8333, 0.0, 0.4871], ["C", 0.6667, 0.1667, 0.4871], ["C", 0.8333, 0.5, 0.4871], ["C", 0.0, 0.8333, 0.4871], ["C", 0.0, 0.3333, 0.4871], ["Si", 0.1667, 0.6667, 0.4448], ["Si", 0.3333, 0.0, 0.4448], ["Si", 0.1667, 0.1667, 0.4448], ["Si", 0.3333, 0.5, 0.4448], ["Si", 0.5, 0.8333, 0.4448], ["Si", 0.5, 0.3333, 0.4448], ["Si", 0.6667, 0.6667, 0.4448], ["Si", 0.8333, 0.0, 0.4448], ["Si", 0.6667, 0.1667, 0.4448], ["Si", 0.8333, 0.5, 0.4448], ["Si", 0.0, 0.8333, 0.4448], ["Si", 0.0, 0.3333, 0.4448], ["C", 1.0, 0.5, 0.4308], ["C", 0.1667, 0.8333, 0.4308], ["C", 0.0, 0.0, 0.4308], ["C", 0.1667, 0.3333, 0.4308], ["C", 0.3333, 0.6667, 0.4308], ["C", 0.3333, 0.1667, 0.4308], ["C", 0.5, 0.5, 0.4308], ["C", 0.6667, 0.8333, 0.4308], ["C", 0.5, 1.0, 0.4308], ["C", 0.6667, 0.3333, 0.4308], ["C", 0.8333, 0.6667, 0.4308], ["C", 0.8333, 0.1667, 0.4308], ["Si", 1.0, 0.5, 0.3884], ["Si", 0.1667, 0.8333, 0.3884], ["Si", 0.0, 0.0, 0.3884], ["Si", 0.1667, 0.3333, 0.3884], ["Si", 0.3333, 0.6667, 0.3884], ["Si", 0.3333, 0.1667, 0.3884], ["Si", 0.5, 0.5, 0.3884], ["Si", 0.6667, 0.8333, 0.3884], ["Si", 0.5, 1.0, 0.3884], ["Si", 0.6667, 0.3333, 0.3884], ["Si", 0.8333, 0.6667, 0.3884], ["Si", 0.8333, 0.1667, 0.3884], ["C", 0.1667, 0.6667, 0.3743], ["C", 0.3333, 0.0, 0.3743], ["C", 0.1667, 0.1667, 0.3743], ["C", 0.3333, 0.5, 0.3743], ["C", 0.5, 0.8333, 0.3743], ["C", 0.5, 0.3333, 0.3743], ["C", 0.6667, 0.6667, 0.3743], ["C", 0.8333, 0.0, 0.3743], ["C", 0.6667, 0.1667, 0.3743], ["C", 0.8333, 0.5, 0.3743], ["C", 0.0, 0.8333, 0.3743], ["C", 0.0, 0.3333, 0.3743], ["H", 0.1667, 0.6667, 0.3503], ["H", 0.3333, 0.0, 0.3503], ["H", 0.1667, 0.1667, 0.3503], ["H", 0.3333, 0.5, 0.3503], ["H", 0.5, 0.8333, 0.3503], ["H", 0.5, 0.3333, 0.3503], ["H", 0.6667, 0.6667, 0.3503], ["H", 0.8333, 0.0, 0.3503], ["H", 0.6667, 0.1667, 0.3503], ["H", 0.8333, 0.5, 0.3503], ["H", 0.0, 0.8333, 0.3503], ["H", 0.0, 0.3333, 0.3503], ["Si", 0.9982, 0.4987, 0.9983], ["Si", 0.1611, 0.8327, 0.9995], ["Si", 0.0057, 0.004, 0.9997], ["Si", 0.1693, 0.3356, 0.0006], ["Si", 0.3348, 0.6628, 0.0012], ["Si", 0.3352, 0.1665, 0.0002], ["Si", 0.499, 0.4997, 0.0026], ["Si", 0.6659, 0.8328, 0.9987], ["Si", 0.4986, 0.9951, 0.0012], ["Si", 0.6681, 0.3365, 0.0002], ["Si", 0.8344, 0.6708, 0.0004], ["Si", 0.8339, 0.1709, 0.9988], ["C", 0.1664, 0.6666, 0.0125], ["C", 0.3319, 0.9979, 0.0136], ["C", 0.1693, 0.1689, 0.0142], ["C", 0.3329, 0.4988, 0.016], ["C", 0.5003, 0.8308, 0.0148], ["C", 0.501, 0.3328, 0.0143], ["C", 0.667, 0.668, 0.0142], ["C", 0.8352, 0.0021, 0.0119], ["C", 0.6658, 0.1668, 0.0137], ["C", 0.8347, 0.5027, 0.0138], ["C", 0.9998, 0.8361, 0.0148], ["C", 0.0011, 0.3345, 0.0137], ["Si", 0.1662, 0.6664, 0.0558], ["Si", 0.3326, 0.9992, 0.0562], ["Si", 0.1669, 0.167, 0.0564], ["Si", 0.3328, 0.4997, 0.0573], ["Si", 0.5001, 0.8325, 0.0566], ["Si", 0.5002, 0.3328, 0.0566], ["Si", 0.6669, 0.6674, 0.0564], ["Si", 0.8337, 0.0004, 0.0555], ["Si", 0.6667, 0.1668, 0.0561], ["Si", 0.8337, 0.5005, 0.0561], ["Si", 1.0, 0.8339, 0.0566], ["Si", 0.0001, 0.3335, 0.056], ["C", 0.1667, 0.5, 0.0704], ["C", 0.3333, 0.8333, 0.0704], ["C", 0.1667, 1.0, 0.0704], ["C", 0.3333, 0.3333, 0.0704], ["C", 0.5, 0.6667, 0.0704], ["C", 0.5, 0.1667, 0.0704], ["C", 0.6667, 0.5, 0.0704], ["C", 0.8333, 0.8333, 0.0704], ["C", 0.6667, 1.0, 0.0704], ["C", 0.8333, 0.3333, 0.0704], ["C", 0.0, 0.6667, 0.0704], ["C", 0.0, 0.1667, 0.0704], ["Si", 0.1667, 0.5, 0.1128], ["Si", 0.3333, 0.8333, 0.1128], ["Si", 0.1667, 1.0, 0.1128], ["Si", 0.3333, 0.3333, 0.1128], ["Si", 0.5, 0.6667, 0.1128], ["Si", 0.5, 0.1667, 0.1128], ["Si", 0.6667, 0.5, 0.1128], ["Si", 0.8333, 0.8333, 0.1128], ["Si", 0.6667, 1.0, 0.1128], ["Si", 0.8333, 0.3333, 0.1128], ["Si", 0.0, 0.6667, 0.1128], ["Si", 0.0, 0.1667, 0.1128], ["C", 0.1667, 0.6667, 0.127], ["C", 0.3333, 0.0, 0.127], ["C", 0.1667, 0.1667, 0.127], ["C", 0.3333, 0.5, 0.127], ["C", 0.5, 0.8333, 0.127], ["C", 0.5, 0.3333, 0.127], ["C", 0.6667, 0.6667, 0.127], ["C", 0.8333, 0.0, 0.127], ["C", 0.6667, 0.1667, 0.127], ["C", 0.8333, 0.5, 0.127], ["C", 0.0, 0.8333, 0.127], ["C", 0.0, 0.3333, 0.127], ["Si", 0.1667, 0.6667, 0.1693], ["Si", 0.3333, 0.0, 0.1693], ["Si", 0.1667, 0.1667, 0.1693], ["Si", 0.3333, 0.5, 0.1693], ["Si", 0.5, 0.8333, 0.1693], ["Si", 0.5, 0.3333, 0.1693], ["Si", 0.6667, 0.6667, 0.1693], ["Si", 0.8333, 0.0, 0.1693], ["Si", 0.6667, 0.1667, 0.1693], ["Si", 0.8333, 0.5, 0.1693], ["Si", 0.0, 0.8333, 0.1693], ["Si", 0.0, 0.3333, 0.1693], ["C", 1.0, 0.5, 0.1833], ["C", 0.1667, 0.8333, 0.1833], ["C", 0.0, 0.0, 0.1833], ["C", 0.1667, 0.3333, 0.1833], ["C", 0.3333, 0.6667, 0.1833], ["C", 0.3333, 0.1667, 0.1833], ["C", 0.5, 0.5, 0.1833], ["C", 0.6667, 0.8333, 0.1833], ["C", 0.5, 1.0, 0.1833], ["C", 0.6667, 0.3333, 0.1833], ["C", 0.8333, 0.6667, 0.1833], ["C", 0.8333, 0.1667, 0.1833], ["Si", 1.0, 0.5, 0.2257], ["Si", 0.1667, 0.8333, 0.2257], ["Si", 0.0, 0.0, 0.2257], ["Si", 0.1667, 0.3333, 0.2257], ["Si", 0.3333, 0.6667, 0.2257], ["Si", 0.3333, 0.1667, 0.2257], ["Si", 0.5, 0.5, 0.2257], ["Si", 0.6667, 0.8333, 0.2257], ["Si", 0.5, 1.0, 0.2257], ["Si", 0.6667, 0.3333, 0.2257], ["Si", 0.8333, 0.6667, 0.2257], ["Si", 0.8333, 0.1667, 0.2257], ["C", 0.1667, 0.6667, 0.2398], ["C", 0.3333, 0.0, 0.2398], ["C", 0.1667, 0.1667, 0.2398], ["C", 0.3333, 0.5, 0.2398], ["C", 0.5, 0.8333, 0.2398], ["C", 0.5, 0.3333, 0.2398], ["C", 0.6667, 0.6667, 0.2398], ["C", 0.8333, 0.0, 0.2398], ["C", 0.6667, 0.1667, 0.2398], ["C", 0.8333, 0.5, 0.2398], ["C", 0.0, 0.8333, 0.2398], ["C", 0.0, 0.3333, 0.2398], ["H", 0.1667, 0.6667, 0.2638], ["H", 0.3333, 0.0, 0.2638], ["H", 0.1667, 0.1667, 0.2638], ["H", 0.3333, 0.5, 0.2638], ["H", 0.5, 0.8333, 0.2638], ["H", 0.5, 0.3333, 0.2638], ["H", 0.6667, 0.6667, 0.2638], ["H", 0.8333, 0.0, 0.2638], ["H", 0.6667, 0.1667, 0.2638], ["H", 0.8333, 0.5, 0.2638], ["H", 0.0, 0.8333, 0.2638], ["H", 0.0, 0.3333, 0.2638], ["Be", 0.8276, 0.3507, 0.9496], ["La", 0.8225, 0.4522, 0.8065], ["O", 0.0516, 0.8149, 0.7072], ["O", 0.6398, 0.6345, 0.6997], ["Be", 0.1919, 0.1288, 0.9471], ["Be", 0.1623, 0.6476, 0.6636], ["O", 0.9298, 0.9308, 0.8197], ["O", 0.0793, 0.2535, 0.8206], ["O", 0.378, 0.4943, 0.9171], ["Be", 0.7824, 0.7487, 0.7771], ["O", 0.6206, 0.7052, 0.7869], ["Be", 0.9846, 0.8344, 0.9491], ["O", 0.5839, 0.3205, 0.7885], ["O", 0.1385, 0.4936, 0.9016], ["O", 0.1044, 0.5093, 0.8045], ["O", 0.3212, 0.7751, 0.7613], ["O", 0.3528, 0.6519, 0.8673], ["O", 0.3363, 0.6405, 0.9644], ["Be", 0.3833, 0.272, 0.7285], ["O", 0.9535, 0.8325, 0.9145], ["Be", 0.7986, 0.9644, 0.7501], ["O", 0.729, 0.7146, 0.8809], ["O", 0.5034, 0.8716, 0.9155], ["La", 0.1048, 0.5811, 0.8546], ["O", 0.8759, 0.3462, 0.7048], ["O", 0.4583, 0.422, 0.7465], ["O", 0.6787, 0.5038, 0.8444], ["O", 0.4527, 0.3355, 0.6969], ["O", 0.9313, 0.1363, 0.7527], ["Be", 0.771, 0.2934, 0.8812], ["O", 0.0136, 0.0236, 0.6498], ["O", 0.0099, 0.1534, 0.6972], ["O", 0.0124, 0.5184, 0.6485], ["O", 0.3025, 0.9596, 0.9043], ["O", 0.9499, 0.71, 0.8473], ["Be", 0.3426, 0.4926, 0.9516], ["O", 0.6791, 0.345, 0.9629], ["O", 0.616, 0.1668, 0.8726], ["O", 0.9814, 0.4842, 0.9616], ["O", 0.8804, 0.357, 0.8553], ["La", 0.01, 0.2556, 0.9221], ["O", 0.8575, 0.25, 0.7984], ["La", 0.8753, 0.5451, 0.6857], ["Be", 0.8437, 0.8621, 0.8969], ["O", 0.4358, 0.6822, 0.7217], ["O", 0.3048, 0.6481, 0.6507], ["Be", 0.0393, 0.464, 0.7218], ["O", 0.2429, 0.1524, 0.8359], ["La", 0.2936, 0.9948, 0.6857], ["La", 0.0794, 0.7422, 0.7548], ["O", 0.1988, 0.1842, 0.9147], ["La", 0.5256, 0.6136, 0.8417], ["Be", 0.4921, 0.3335, 0.6626], ["Be", 0.3397, 0.3347, 0.9009], ["O", 0.6902, 0.4387, 0.7325], ["O", 0.7131, 0.2015, 0.7471], ["Be", 0.0208, 0.3434, 0.8059], ["O", 0.1378, 0.886, 0.7995], ["O", 0.5073, 0.4978, 0.6496], ["O", 0.1883, 0.3468, 0.9636], ["O", 0.6493, 0.3458, 0.6528], ["La", 0.8982, 0.8936, 0.6938], ["O", 0.4843, 0.497, 0.9663], ["O", 0.8417, 0.6935, 0.9639], ["Be", 0.0225, 0.2303, 0.7265], ["La", 0.488, 0.2602, 0.8431], ["O", 0.6952, 0.9811, 0.7758], ["La", 0.4663, 0.9105, 0.866], ["La", 0.1068, 0.0869, 0.7871], ["O", 0.2326, 0.8357, 0.85], ["O", 0.141, 0.394, 0.7317], ["La", 0.2967, 0.4817, 0.6869], ["O", 0.0345, 0.0097, 0.9624], ["O", 0.4914, 0.3338, 0.8997], ["Be", 0.7988, 0.363, 0.736], ["Be", 0.7966, 0.6445, 0.8594], ["O", 0.3568, 0.4255, 0.8115], ["La", 0.5146, 0.1496, 0.9262], ["Be", 0.0125, 0.1733, 0.6624], ["Be", 0.8047, 0.1561, 0.7691], ["O", 0.4949, 0.9743, 0.9647], ["O", 0.6624, 0.8033, 0.6522], ["Be", 0.5951, 0.7445, 0.7144], ["O", 0.8032, 0.3179, 0.9148], ["O", 0.3331, 0.1615, 0.9634], ["Be", 0.9659, 0.7986, 0.8164], ["O", 0.1333, 0.8245, 0.9628], ["O", 0.8567, 0.1599, 0.6505], ["La", 0.4839, 0.0609, 0.7673], ["O", 0.305, 0.1189, 0.7402], ["O", 0.875, 0.8695, 0.7541], ["O", 0.1678, 0.8025, 0.651], ["O", 0.6535, 0.8326, 0.9621], ["Be", 0.2649, 0.9195, 0.8209], ["O", 0.8074, 0.6702, 0.6508], ["O", 0.2902, 0.3786, 0.8688], ["Be", 0.2914, 0.5101, 0.8891], ["Be", 0.2388, 0.309, 0.836], ["La", 0.6924, 0.1004, 0.6918], ["Be", 0.6383, 0.8527, 0.7967], ["Be", 0.5831, 0.402, 0.7608], ["O", 0.1357, 0.5997, 0.6988], ["Be", 0.3942, 0.7987, 0.7301], ["O", 0.8352, 0.196, 0.9623], ["O", 0.3531, 0.1889, 0.6496], ["La", 0.24, 0.731, 0.93], ["La", 0.6426, 0.5589, 0.9274], ["La", 0.842, 0.0814, 0.8402], ["La", 0.1281, 0.9762, 0.8774], ["Be", 0.647, 0.6502, 0.6623], ["O", 0.5009, 0.0125, 0.6535], ["O", 0.9513, 0.4971, 0.7485], ["O", 0.4267, 0.0326, 0.8172], ["O", 0.8699, 0.6795, 0.7899], ["Be", 0.5606, 0.8872, 0.947], ["O", 0.4439, 0.9491, 0.7157], ["O", 0.6101, 0.867, 0.8302], ["O", 0.8936, 0.0212, 0.8872], ["Be", 0.5746, 0.4752, 0.7165], ["O", 0.7067, 0.9087, 0.7177], ["O", 0.1511, 0.318, 0.6494], ["La", 0.3275, 0.5465, 0.7715]]}, "definitions": "The barrier for holes is the channel's valence edge less the insulator's, and that for electrons is the insulator's conduction edge less the channel's. By our own rule, the glass's valence edge passes over one filled level for every 20 anions, which in oxides usually puts it 0.2 to 0.7 eV under the highest, and with nitrogen can put it further. Its conduction edge passes over up to as many empty levels that are spread over fewer than ten atoms.", "run_times": ["r²SCAN and HSE06 on the channel's crystal (8 atoms): 8 s on 16 vCPUs (Intel Xeon).", "melt, quench and vibrations of the glass with PET-MAD, 6 runs (121 atoms): 1,888 to 3,531 s each on 4 vCPUs (AMD EPYC, Intel Xeon).", "r²SCAN relaxation of the glass in the DFT code, 6 runs (121 atoms): 125 to 384 s each on 16 vCPUs (AMD EPYC, Intel Xeon).", "levels of the glass in the DFT code, once with HSE06 and twice with dielectric-dependent PBE0, 6 runs (121 atoms): 211 to 753 s each on 16 vCPUs (AMD EPYC, Intel Xeon).", "melt and quench of the insulator on the channel with PET-MAD, 10 runs (290 atoms): 890 to 1,743 s each on 16 vCPUs (AMD EPYC, Intel Xeon).", "r²SCAN relaxation of the stack in the DFT code, 10 runs (386 atoms): 164 to 440 s each on 16 vCPUs (AMD EPYC, Intel Xeon)."]}